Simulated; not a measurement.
{"material": "amorphous B₀.₆Si₀.₄N₁.₁₃ on 3C-SiC", "family": "amorphous insulators on silicon, germanium and other cubic channels", "design": {"channel": "3C-SiC", "host": "B", "guest": "Si", "share": 0.4, "nitrogen": 1}, "what": "one periodic stack of amorphous B₀.₆Si₀.₄N₁.₁₃ and 3C-SiC(001), with two interfaces", "formula": "B35C60N79Si93", "method": "A stack is periodic, with two abrupt interfaces on 3C-SiC(001), and has no native oxide, interlayer, hydrogen or fixed charge. Both of the channel's faces end in Si. The insulator has just enough extra anions to take the electrons of the faces' cut bonds. The insulator was melted and quenched between the faces by the learned potential PET-MAD, with every mass set to 25 u, under restraints that keep the channel whole, its back bonds free of anions, the anions apart and the film unpolarised. Then r²SCAN relaxed it for up to about eight steps at one k-point, with the channel's inner planes held, and lined up the two sides by the potentials at their atoms. The insulator's edges are medians over 4 cells of the glass alone, which PET-MAD quenched and r²SCAN relaxed. They are from PBE0 with 1/ε∞ of exact exchange, in one snapshot of PET-MAD's zero-point and 300 K vibrations. The channel's edges are HSE06's at r²SCAN's lattice, with the valence edge raised as spin–orbit coupling raises r²SCAN's. The code is our DFT code, but for the channel's lattice and spin–orbit shift and the glass's ε∞, which are VASP's.", "check_against_measurements": {"summary": "This method failed its check, against internal photoemission from one group on 12 channels and photoemission from seven groups on silicon. Between channels, a change in the insulator's conduction edge over the channel's valence edge was 0.68 eV off (root mean square), where 0.5 was allowed and predicting no change gives 0.70. A change of insulator was 0.69 eV off for electrons, against 0.64, and 0.87 for holes, against 0.92. Without silica, both were about twice as far off as predicting no change. Against internal photoemission, the conduction edges of insulators other than silica lay 0.5 eV too low on silicon, on average, and 0.5 eV too high on germanium. Barriers for holes were 0.7 eV too high on average, and Al₂O₃'s and HfO₂'s on silicon 0.9 to 2.3 eV too high. Nine of the alloy channels weren't compared, SiGe among them. The channel's gap, which the barrier for electrons subtracts, is unchecked, as are the density, the permittivity and the bonds.", "properties": {}}, "caveats": ["The potential feels no long-range field, and it sets where the ions near the interface end up, and so the interface's dipole. Melting eight pairs again in r²SCAN moved their mean barriers by up to 0.7 eV, and the standard errors leave that out.", "A stack has a gap if r²SCAN gives it over 0.3 eV at its one k-point. The others are averaged in, and the mean is unsound if they are the majority.", "By our own rule, a cell is partly crystallised if its cations' strongest Bragg peak is over half a perfect crystal's. Glassy ones have 0.15 to 0.4 of it, and some lie between.", "The hybrid's gaps of these glasses can miss those of real films by about 2 eV either way. Silica's is 9.9 eV against a measured 8.9 (Afanas'ev and Stesmans, 2000)."], "this_stack": {"electron_barrier_ev": 1.906, "hole_barrier_ev": 0.777, "r2scan_gap_at_one_k_point_ev": 2.114}, "mean_of_all_stacks": {"electron_barrier_ev": 2.772, "hole_barrier_ev": -0.095, "percent_with_a_gap": 60.0}, "partly_crystallised": false, "strongest_bragg_peak_of_the_cations": 0.156, "mean_atom_of_the_channel_faces": {"bonds_to_insulator_anions": 2.0, "bonds_to_insulator_cations": 0.0, "bonds_along_the_face": 0.0, "share_with_under_four_bonds": 0.0}, "largest_force_left_ev_angstrom": 0.407, "quench_ps": 13.8, "structure_from_learned_potential": {"lattice_angstrom": [[8.708, 4.354, 0.0], [-4.354, 8.708, 0.0], [0.0, 0.0, 29.902]], "sites_fractional": [["Si", 0.9909, 0.9974, 0.4409], ["Si", 0.2988, 0.1022, 0.4351], ["Si", 0.2002, 0.4048, 0.4356], ["Si", 0.4946, 0.5038, 0.4325], ["Si", 0.4065, 0.8058, 0.4337], ["Si", 0.701, 0.9021, 0.4381], ["Si", 0.598, 0.2038, 0.4345], ["Si", 0.8925, 0.3007, 0.4389], ["Si", 0.7902, 0.5959, 0.4396], ["Si", 0.0901, 0.6979, 0.4379], ["C", 0.2486, 0.2527, 0.4009], ["C", 0.3484, 0.9522, 0.3986], ["C", 0.45, 0.6558, 0.398], ["C", 0.5454, 0.3511, 0.3988], ["C", 0.6529, 0.0513, 0.4], ["C", 0.7482, 0.749, 0.4026], ["C", 0.8428, 0.449, 0.4013], ["C", 0.9466, 0.149, 0.4034], ["C", 0.0427, 0.8492, 0.4027], ["C", 0.1472, 0.5545, 0.4], ["Si", 0.0969, 0.1998, 0.365], ["Si", 0.1965, 0.8992, 0.3644], ["Si", 0.298, 0.602, 0.3634], ["Si", 0.3975, 0.2995, 0.3632], ["Si", 0.5014, 0.0008, 0.3636], ["Si", 0.6017, 0.7016, 0.3635], ["Si", 0.6981, 0.3997, 0.3635], ["Si", 0.801, 0.1001, 0.3642], ["Si", 0.897, 0.7984, 0.3647], ["Si", 0.9956, 0.5002, 0.3646], ["C", 0.15, 0.05, 0.3276], ["C", 0.45, 0.15, 0.3276], ["C", 0.35, 0.45, 0.3276], ["C", 0.65, 0.55, 0.3276], ["C", 0.55, 0.85, 0.3276], ["C", 0.85, 0.95, 0.3276], ["C", 0.75, 0.25, 0.3276], ["C", 0.05, 0.35, 0.3276], ["C", 0.95, 0.65, 0.3276], ["C", 0.25, 0.75, 0.3276], ["Si", 0.0, 0.0, 0.2912], ["Si", 0.3, 0.1, 0.2912], ["Si", 0.2, 0.4, 0.2912], ["Si", 0.5, 0.5, 0.2912], ["Si", 0.4, 0.8, 0.2912], ["Si", 0.7, 0.9, 0.2912], ["Si", 0.6, 0.2, 0.2912], ["Si", 0.9, 0.3, 0.2912], ["Si", 0.8, 0.6, 0.2912], ["Si", 0.1, 0.7, 0.2912], ["C", 0.25, 0.25, 0.2548], ["C", 0.35, 0.95, 0.2548], ["C", 0.45, 0.65, 0.2548], ["C", 0.55, 0.35, 0.2548], ["C", 0.65, 0.05, 0.2548], ["C", 0.75, 0.75, 0.2548], ["C", 0.85, 0.45, 0.2548], ["C", 0.95, 0.15, 0.2548], ["C", 0.05, 0.85, 0.2548], ["C", 0.15, 0.55, 0.2548], ["Si", 0.1, 0.2, 0.2184], ["Si", 0.2, 0.9, 0.2184], ["Si", 0.3, 0.6, 0.2184], ["Si", 0.4, 0.3, 0.2184], ["Si", 0.5, 1.0, 0.2184], ["Si", 0.6, 0.7, 0.2184], ["Si", 0.7, 0.4, 0.2184], ["Si", 0.8, 0.1, 0.2184], ["Si", 0.9, 0.8, 0.2184], ["Si", 1.0, 0.5, 0.2184], ["C", 0.15, 0.05, 0.182], ["C", 0.45, 0.15, 0.182], ["C", 0.35, 0.45, 0.182], ["C", 0.65, 0.55, 0.182], ["C", 0.55, 0.85, 0.182], ["C", 0.85, 0.95, 0.182], ["C", 0.75, 0.25, 0.182], ["C", 0.05, 0.35, 0.182], ["C", 0.95, 0.65, 0.182], ["C", 0.25, 0.75, 0.182], ["Si", 0.0, 0.0, 0.1456], ["Si", 0.3, 0.1, 0.1456], ["Si", 0.2, 0.4, 0.1456], ["Si", 0.5, 0.5, 0.1456], ["Si", 0.4, 0.8, 0.1456], ["Si", 0.7, 0.9, 0.1456], ["Si", 0.6, 0.2, 0.1456], ["Si", 0.9, 0.3, 0.1456], ["Si", 0.8, 0.6, 0.1456], ["Si", 0.1, 0.7, 0.1456], ["C", 0.25, 0.25, 0.1092], ["C", 0.35, 0.95, 0.1092], ["C", 0.45, 0.65, 0.1092], ["C", 0.55, 0.35, 0.1092], ["C", 0.65, 0.05, 0.1092], ["C", 0.75, 0.75, 0.1092], ["C", 0.85, 0.45, 0.1092], ["C", 0.95, 0.15, 0.1092], ["C", 0.05, 0.85, 0.1092], ["C", 0.15, 0.55, 0.1092], ["Si", 0.1003, 0.1978, 0.0722], ["Si", 0.2013, 0.8979, 0.0718], ["Si", 0.2989, 0.6001, 0.0726], ["Si", 0.399, 0.299, 0.0729], ["Si", 0.499, 0.9986, 0.0726], ["Si", 0.6008, 0.7007, 0.0731], ["Si", 0.7027, 0.397, 0.073], ["Si", 0.8013, 0.0991, 0.0726], ["Si", 0.9001, 0.7996, 0.0722], ["Si", 0.0005, 0.4981, 0.0721], ["C", 0.1506, 0.0465, 0.035], ["C", 0.448, 0.1479, 0.036], ["C", 0.3482, 0.4501, 0.0369], ["C", 0.6526, 0.5483, 0.0383], ["C", 0.5493, 0.8496, 0.0352], ["C", 0.8484, 0.9515, 0.0349], ["C", 0.7553, 0.2465, 0.0345], ["C", 0.0514, 0.3457, 0.0354], ["C", 0.9502, 0.6499, 0.036], ["C", 0.2516, 0.7471, 0.0337], ["Si", 0.0001, 0.9964, 0.9985], ["Si", 0.2987, 0.0999, 0.9979], ["Si", 0.2015, 0.3993, 0.9988], ["Si", 0.502, 0.5004, 0.004], ["Si", 0.4034, 0.7958, 0.9967], ["Si", 0.6984, 0.9, 0.9987], ["Si", 0.6007, 0.1968, 0.0014], ["Si", 0.9061, 0.295, 0.9964], ["Si", 0.798, 0.5958, 0.0008], ["Si", 0.1006, 0.6961, 0.9978], ["N", 0.9877, 0.4201, 0.5519], ["Si", 0.6246, 0.0895, 0.6574], ["Si", 0.9956, 0.5097, 0.9332], ["N", 0.5443, 0.8654, 0.4666], ["N", 0.66, 0.0204, 0.711], ["N", 0.0207, 0.5924, 0.7615], ["N", 0.7298, 0.3321, 0.8573], ["B", 0.5823, 0.7385, 0.6383], ["N", 0.9907, 0.8104, 0.622], ["B", 0.5728, 0.9028, 0.6943], ["N", 0.019, 0.6075, 0.6784], ["N", 0.9241, 0.1253, 0.8841], ["N", 0.4289, 0.6238, 0.533], ["N", 0.356, 0.9843, 0.5309], ["N", 0.015, 0.3849, 0.8938], ["Si", 0.1251, 0.6994, 0.8709], ["N", 0.4524, 0.9551, 0.8854], ["N", 0.1307, 0.1523, 0.569], ["N", 0.9802, 0.665, 0.9069], ["N", 0.2682, 0.2639, 0.7739], ["B", 0.5034, 0.346, 0.9323], ["N", 0.5727, 0.5762, 0.8256], ["N", 0.8644, 0.9225, 0.8172], ["B", 0.0421, 0.0425, 0.5548], ["N", 0.0473, 0.3587, 0.4648], ["N", 0.1757, 0.437, 0.7135], ["B", 0.9459, 0.795, 0.9298], ["N", 0.608, 0.6998, 0.8996], ["Si", 0.6654, 0.233, 0.5244], ["N", 0.8416, 0.948, 0.4734], ["N", 0.7374, 0.1915, 0.7785], ["N", 0.768, 0.8269, 0.5552], ["N", 0.3952, 0.2041, 0.598], ["Si", 0.1217, 0.3942, 0.8468], ["N", 0.7235, 0.5542, 0.5512], ["B", 0.5959, 0.6989, 0.8509], ["N", 0.7659, 0.2662, 0.5703], ["B", 0.4049, 0.3252, 0.5656], ["B", 0.3082, 0.6011, 0.4944], ["N", 0.0391, 0.1219, 0.7313], ["B", 0.7639, 0.8229, 0.8057], ["Si", 0.8535, 0.9019, 0.5997], ["N", 0.2653, 0.2993, 0.8579], ["Si", 0.553, 0.0685, 0.9155], ["B", 0.1913, 0.3728, 0.6702], ["B", 0.4041, 0.8908, 0.6284], ["N", 0.2616, 0.759, 0.4693], ["Si", 0.8288, 0.4288, 0.5753], ["B", 0.8752, 0.5884, 0.7686], ["N", 0.4534, 0.1417, 0.4638], ["B", 0.0284, 0.1151, 0.9199], ["N", 0.4621, 0.2137, 0.9135], ["B", 0.5613, 0.9372, 0.8537], ["N", 0.5002, 0.4691, 0.9051], ["Si", 0.2895, 0.9238, 0.9121], ["N", 0.4671, 0.7687, 0.6101], ["B", 0.5986, 0.6188, 0.7085], ["N", 0.2694, 0.9374, 0.6158], ["Si", 0.1472, 0.8198, 0.5943], ["N", 0.0097, 0.2986, 0.8142], ["B", 0.0766, 0.5458, 0.7201], ["Si", 0.5747, 0.5208, 0.5215], ["N", 0.155, 0.034, 0.4657], ["N", 0.0106, 0.8644, 0.7029], ["N", 0.4608, 0.6393, 0.9685], ["N", 0.7099, 0.6876, 0.6214], ["N", 0.7363, 0.2613, 0.4701], ["B", 0.3467, 0.2816, 0.8161], ["N", 0.8232, 0.8672, 0.9086], ["B", 0.8068, 0.1333, 0.5864], ["B", 0.9891, 0.496, 0.6468], ["Si", 0.9018, 0.2875, 0.8619], ["N", 0.3483, 0.9467, 0.9678], ["N", 0.4955, 0.9689, 0.6579], ["B", 0.7881, 0.9599, 0.5227], ["Si", 0.828, 0.991, 0.8683], ["N", 0.1094, 0.0193, 0.8071], ["B", 0.2683, 0.3273, 0.7292], ["N", 0.7846, 0.4674, 0.7671], ["N", 0.7635, 0.0492, 0.6231], ["Si", 0.2816, 0.2181, 0.9095], ["N", 0.2537, 0.2591, 0.9666], ["B", 0.7192, 0.7673, 0.9233], ["N", 0.6405, 0.0506, 0.9656], ["B", 0.7384, 0.5594, 0.6449], ["Si", 0.5025, 0.0068, 0.5002], ["Si", 0.0976, 0.1731, 0.7824], ["N", 0.6572, 0.0599, 0.8628], ["N", 0.5779, 0.7527, 0.6889], ["N", 0.6464, 0.5062, 0.679], ["Si", 0.5731, 0.4254, 0.8546], ["N", 0.8939, 0.0385, 0.5581], ["Si", 0.6478, 0.2056, 0.8266], ["B", 0.5162, 0.607, 0.9247], ["N", 0.6315, 0.5489, 0.4669], ["B", 0.6492, 0.3497, 0.6832], ["N", 0.1557, 0.558, 0.8352], ["N", 0.6214, 0.8291, 0.8279], ["N", 0.8606, 0.4546, 0.9678], ["B", 0.0249, 0.9916, 0.7174], ["N", 0.2776, 0.4059, 0.5682], ["N", 0.3445, 0.4818, 0.4629], ["N", 0.9463, 0.6279, 0.4699], ["B", 0.0026, 0.7603, 0.6719], ["N", 0.3134, 0.2898, 0.679], ["N", 0.6501, 0.0546, 0.5254], ["Si", 0.1193, 0.3309, 0.5809], ["N", 0.7831, 0.7031, 0.7791], ["N", 0.0692, 0.7727, 0.8212], ["N", 0.5644, 0.2567, 0.657], ["B", 0.2371, 0.5493, 0.5574], ["B", 0.7112, 0.1382, 0.7337], ["N", 0.4972, 0.2963, 0.8215], ["N", 0.0921, 0.3888, 0.6354], ["N", 0.5553, 0.3523, 0.9759], ["B", 0.3903, 0.6918, 0.5756], ["B", 0.4166, 0.2514, 0.6465], ["N", 0.9712, 0.1441, 0.9657], ["Si", 0.026, 0.4953, 0.5016], ["N", 0.7431, 0.2748, 0.7106], ["N", 0.5259, 0.3499, 0.536], ["N", 0.1734, 0.5715, 0.5148], ["Si", 0.2925, 0.0745, 0.5797], ["N", 0.1773, 0.0714, 0.909], ["N", 0.0998, 0.9024, 0.5444], ["N", 0.2453, 0.6736, 0.5862], ["N", 0.8535, 0.4804, 0.6285], ["B", 0.0203, 0.9101, 0.812], ["B", 0.7719, 0.3259, 0.7551], ["Si", 0.218, 0.9127, 0.503], ["N", 0.1376, 0.54, 0.9685], ["N", 0.741, 0.7423, 0.9713], ["B", 0.0865, 0.6425, 0.8017], ["B", 0.7345, 0.6934, 0.5714], ["N", 0.0303, 0.8421, 0.9672], ["Si", 0.6494, 0.5865, 0.7733], ["N", 0.2483, 0.7685, 0.8992]]}, "structure_after_r2scan": {"lattice_angstrom": [[8.708, 4.354, 0.0], [-4.354, 8.708, 0.0], [0.0, 0.0, 29.902]], "sites_fractional": [["Si", 0.9932, 0.9959, 0.4411], ["Si", 0.3004, 0.1013, 0.4356], ["Si", 0.2017, 0.4037, 0.4361], ["Si", 0.4968, 0.5039, 0.4329], ["Si", 0.4087, 0.8049, 0.4336], ["Si", 0.7026, 0.9009, 0.4381], ["Si", 0.5995, 0.2029, 0.4348], ["Si", 0.8951, 0.2999, 0.439], ["Si", 0.7919, 0.5951, 0.44], ["Si", 0.0904, 0.6958, 0.4376], ["C", 0.2499, 0.2518, 0.4011], ["C", 0.3491, 0.9516, 0.3989], ["C", 0.4515, 0.655, 0.3981], ["C", 0.5466, 0.3507, 0.3992], ["C", 0.6539, 0.0508, 0.4002], ["C", 0.7492, 0.748, 0.4025], ["C", 0.8439, 0.4482, 0.4015], ["C", 0.9485, 0.148, 0.4034], ["C", 0.0446, 0.8481, 0.4027], ["C", 0.1487, 0.5533, 0.4002], ["Si", 0.0979, 0.1997, 0.3652], ["Si", 0.1976, 0.8991, 0.3645], ["Si", 0.299, 0.6019, 0.3635], ["Si", 0.3987, 0.2996, 0.3635], ["Si", 0.5018, 0.0008, 0.3637], ["Si", 0.6023, 0.7014, 0.3636], ["Si", 0.6989, 0.3997, 0.3638], ["Si", 0.8016, 0.1, 0.3644], ["Si", 0.8978, 0.7983, 0.3648], ["Si", 0.9963, 0.5, 0.3647], ["C", 0.15, 0.05, 0.3276], ["C", 0.45, 0.15, 0.3276], ["C", 0.35, 0.45, 0.3276], ["C", 0.65, 0.55, 0.3276], ["C", 0.55, 0.85, 0.3276], ["C", 0.85, 0.95, 0.3276], ["C", 0.75, 0.25, 0.3276], ["C", 0.05, 0.35, 0.3276], ["C", 0.95, 0.65, 0.3276], ["C", 0.25, 0.75, 0.3276], ["Si", 0.0, 0.0, 0.2912], ["Si", 0.3, 0.1, 0.2912], ["Si", 0.2, 0.4, 0.2912], ["Si", 0.5, 0.5, 0.2912], ["Si", 0.4, 0.8, 0.2912], ["Si", 0.7, 0.9, 0.2912], ["Si", 0.6, 0.2, 0.2912], ["Si", 0.9, 0.3, 0.2912], ["Si", 0.8, 0.6, 0.2912], ["Si", 0.1, 0.7, 0.2912], ["C", 0.25, 0.25, 0.2548], ["C", 0.35, 0.95, 0.2548], ["C", 0.45, 0.65, 0.2548], ["C", 0.55, 0.35, 0.2548], ["C", 0.65, 0.05, 0.2548], ["C", 0.75, 0.75, 0.2548], ["C", 0.85, 0.45, 0.2548], ["C", 0.95, 0.15, 0.2548], ["C", 0.05, 0.85, 0.2548], ["C", 0.15, 0.55, 0.2548], ["Si", 0.1, 0.2, 0.2184], ["Si", 0.2, 0.9, 0.2184], ["Si", 0.3, 0.6, 0.2184], ["Si", 0.4, 0.3, 0.2184], ["Si", 0.5, 1.0, 0.2184], ["Si", 0.6, 0.7, 0.2184], ["Si", 0.7, 0.4, 0.2184], ["Si", 0.8, 0.1, 0.2184], ["Si", 0.9, 0.8, 0.2184], ["Si", 1.0, 0.5, 0.2184], ["C", 0.15, 0.05, 0.182], ["C", 0.45, 0.15, 0.182], ["C", 0.35, 0.45, 0.182], ["C", 0.65, 0.55, 0.182], ["C", 0.55, 0.85, 0.182], ["C", 0.85, 0.95, 0.182], ["C", 0.75, 0.25, 0.182], ["C", 0.05, 0.35, 0.182], ["C", 0.95, 0.65, 0.182], ["C", 0.25, 0.75, 0.182], ["Si", 0.0, 0.0, 0.1456], ["Si", 0.3, 0.1, 0.1456], ["Si", 0.2, 0.4, 0.1456], ["Si", 0.5, 0.5, 0.1456], ["Si", 0.4, 0.8, 0.1456], ["Si", 0.7, 0.9, 0.1456], ["Si", 0.6, 0.2, 0.1456], ["Si", 0.9, 0.3, 0.1456], ["Si", 0.8, 0.6, 0.1456], ["Si", 0.1, 0.7, 0.1456], ["C", 0.25, 0.25, 0.1092], ["C", 0.35, 0.95, 0.1092], ["C", 0.45, 0.65, 0.1092], ["C", 0.55, 0.35, 0.1092], ["C", 0.65, 0.05, 0.1092], ["C", 0.75, 0.75, 0.1092], ["C", 0.85, 0.45, 0.1092], ["C", 0.95, 0.15, 0.1092], ["C", 0.05, 0.85, 0.1092], ["C", 0.15, 0.55, 0.1092], ["Si", 0.1003, 0.1981, 0.0724], ["Si", 0.2018, 0.8984, 0.072], ["Si", 0.2993, 0.6002, 0.0729], ["Si", 0.3993, 0.2995, 0.073], ["Si", 0.4993, 0.9988, 0.0727], ["Si", 0.6011, 0.7013, 0.0732], ["Si", 0.7024, 0.398, 0.0731], ["Si", 0.8014, 0.0999, 0.0728], ["Si", 0.9, 0.8003, 0.0724], ["Si", 0.0004, 0.4986, 0.0722], ["C", 0.1516, 0.0472, 0.0355], ["C", 0.4488, 0.1485, 0.0366], ["C", 0.3494, 0.4511, 0.0375], ["C", 0.6531, 0.5495, 0.0386], ["C", 0.5506, 0.8502, 0.0355], ["C", 0.8492, 0.953, 0.0354], ["C", 0.7557, 0.2477, 0.035], ["C", 0.0521, 0.3462, 0.0357], ["C", 0.9503, 0.651, 0.0363], ["C", 0.2528, 0.7479, 0.0344], ["Si", 0.0014, 0.9978, 0.9994], ["Si", 0.3003, 0.1001, 0.9988], ["Si", 0.2028, 0.4006, 0.9998], ["Si", 0.5027, 0.5018, 0.0045], ["Si", 0.4043, 0.7965, 0.9975], ["Si", 0.7, 0.9018, 0.9993], ["Si", 0.6008, 0.1982, 0.0022], ["Si", 0.9069, 0.2959, 0.9969], ["Si", 0.7983, 0.5968, 0.0012], ["Si", 0.1019, 0.6979, 0.9989], ["N", 0.9932, 0.4179, 0.553], ["Si", 0.6303, 0.0869, 0.6577], ["Si", 0.9986, 0.513, 0.9345], ["N", 0.5457, 0.8634, 0.4665], ["N", 0.6667, 0.0217, 0.7122], ["N", 0.029, 0.596, 0.7625], ["N", 0.7385, 0.3343, 0.8586], ["B", 0.5912, 0.7377, 0.639], ["N", 0.9956, 0.8028, 0.6224], ["B", 0.5811, 0.9027, 0.6951], ["N", 0.0222, 0.5998, 0.6791], ["N", 0.9333, 0.126, 0.8837], ["N", 0.4293, 0.6162, 0.5355], ["N", 0.3599, 0.9811, 0.5314], ["N", 0.0221, 0.3879, 0.8954], ["Si", 0.1276, 0.7052, 0.8723], ["N", 0.4573, 0.9597, 0.8861], ["N", 0.1343, 0.1469, 0.5699], ["N", 0.983, 0.6682, 0.9078], ["N", 0.2792, 0.2678, 0.7749], ["B", 0.5096, 0.3493, 0.9328], ["N", 0.5815, 0.5791, 0.8259], ["N", 0.8669, 0.928, 0.8164], ["B", 0.0462, 0.0368, 0.5554], ["N", 0.0485, 0.3583, 0.4654], ["N", 0.1811, 0.4339, 0.7145], ["B", 0.9476, 0.7978, 0.9312], ["N", 0.6104, 0.7046, 0.9], ["Si", 0.6708, 0.2288, 0.5246], ["N", 0.844, 0.945, 0.4734], ["N", 0.7454, 0.1944, 0.7791], ["N", 0.7707, 0.8207, 0.5551], ["N", 0.4008, 0.1988, 0.599], ["Si", 0.13, 0.4023, 0.8492], ["N", 0.7262, 0.5476, 0.5528], ["B", 0.5997, 0.7027, 0.8511], ["N", 0.771, 0.2597, 0.571], ["B", 0.4101, 0.3192, 0.5658], ["B", 0.3064, 0.6027, 0.4933], ["N", 0.0442, 0.0863, 0.7465], ["B", 0.7656, 0.8257, 0.8056], ["Si", 0.8559, 0.8939, 0.6001], ["N", 0.2726, 0.3041, 0.8586], ["Si", 0.5584, 0.0727, 0.9159], ["B", 0.1977, 0.3705, 0.6705], ["B", 0.4089, 0.8875, 0.6302], ["N", 0.265, 0.7566, 0.4697], ["Si", 0.8329, 0.4225, 0.5761], ["B", 0.8819, 0.5926, 0.769], ["N", 0.4553, 0.1394, 0.4643], ["B", 0.0346, 0.1171, 0.9208], ["N", 0.4672, 0.2174, 0.9145], ["B", 0.5666, 0.9411, 0.8544], ["N", 0.5081, 0.4722, 0.9059], ["Si", 0.2962, 0.9267, 0.913], ["N", 0.4731, 0.7653, 0.6122], ["B", 0.6058, 0.6179, 0.7087], ["N", 0.2738, 0.9324, 0.617], ["Si", 0.1533, 0.8129, 0.5946], ["N", 0.0192, 0.3051, 0.816], ["B", 0.0821, 0.5435, 0.7211], ["Si", 0.5777, 0.5155, 0.5223], ["N", 0.1572, 0.0312, 0.4665], ["N", 0.0146, 0.8518, 0.7032], ["N", 0.4625, 0.6413, 0.9689], ["N", 0.7187, 0.6874, 0.6222], ["N", 0.7392, 0.2596, 0.4705], ["B", 0.3576, 0.2882, 0.8177], ["N", 0.8267, 0.8702, 0.9089], ["B", 0.8118, 0.1269, 0.5866], ["B", 0.993, 0.4876, 0.6473], ["Si", 0.9096, 0.2902, 0.8634], ["N", 0.3505, 0.948, 0.9689], ["N", 0.4999, 0.9676, 0.6593], ["B", 0.791, 0.9552, 0.5228], ["Si", 0.8322, 0.9938, 0.8685], ["N", 0.1074, 0.0193, 0.7939], ["B", 0.2787, 0.3277, 0.7283], ["N", 0.7932, 0.4693, 0.7683], ["N", 0.7696, 0.0438, 0.6238], ["Si", 0.2876, 0.2215, 0.9107], ["N", 0.2561, 0.2607, 0.9676], ["B", 0.7215, 0.771, 0.9234], ["N", 0.6428, 0.0526, 0.9665], ["B", 0.7445, 0.5575, 0.6454], ["Si", 0.5054, 0.0043, 0.5003], ["Si", 0.1161, 0.1922, 0.7862], ["N", 0.6628, 0.0638, 0.8634], ["N", 0.5888, 0.7527, 0.6896], ["N", 0.6502, 0.5048, 0.6788], ["Si", 0.5831, 0.4303, 0.8557], ["N", 0.8976, 0.0321, 0.5585], ["Si", 0.6567, 0.2094, 0.8269], ["B", 0.5207, 0.6108, 0.9252], ["N", 0.6336, 0.5485, 0.4678], ["B", 0.6576, 0.3488, 0.6829], ["N", 0.1613, 0.5655, 0.8368], ["N", 0.6248, 0.8331, 0.8283], ["N", 0.8627, 0.4561, 0.9685], ["B", 0.0314, 0.9713, 0.72], ["N", 0.284, 0.3998, 0.5684], ["N", 0.3465, 0.4815, 0.4629], ["N", 0.9483, 0.6264, 0.4704], ["B", 0.0055, 0.7487, 0.6705], ["N", 0.3215, 0.288, 0.68], ["N", 0.6538, 0.0506, 0.5255], ["Si", 0.1248, 0.3267, 0.5811], ["N", 0.7882, 0.7056, 0.7799], ["N", 0.0755, 0.7818, 0.8218], ["N", 0.5708, 0.2552, 0.6577], ["B", 0.2539, 0.5454, 0.5566], ["B", 0.7187, 0.1397, 0.7341], ["N", 0.5062, 0.3006, 0.8227], ["N", 0.0971, 0.3821, 0.6364], ["N", 0.5572, 0.354, 0.9768], ["B", 0.396, 0.6891, 0.5781], ["B", 0.4243, 0.2475, 0.6468], ["N", 0.9738, 0.1451, 0.966], ["Si", 0.0299, 0.4951, 0.5026], ["N", 0.7532, 0.2761, 0.7107], ["N", 0.5306, 0.3445, 0.5364], ["N", 0.1779, 0.5701, 0.5156], ["Si", 0.2965, 0.0692, 0.5804], ["N", 0.1833, 0.0746, 0.909], ["N", 0.1046, 0.8974, 0.5453], ["N", 0.2516, 0.6672, 0.5877], ["N", 0.8577, 0.4742, 0.6298], ["B", 0.0154, 0.9095, 0.8094], ["B", 0.7787, 0.3284, 0.7551], ["Si", 0.2213, 0.9094, 0.5035], ["N", 0.1393, 0.5419, 0.9699], ["N", 0.7447, 0.7445, 0.9713], ["B", 0.0935, 0.6483, 0.8027], ["B", 0.7392, 0.6879, 0.5719], ["N", 0.032, 0.844, 0.9683], ["Si", 0.6566, 0.5874, 0.7733], ["N", 0.2517, 0.7719, 0.9006]]}, "definitions": "The barrier for holes is the channel's valence edge less the insulator's, and that for electrons is the insulator's conduction edge less the channel's. By our own rule, the glass's valence edge passes over one filled level for every 20 anions, which in oxides usually puts it 0.2 to 0.7 eV under the highest, and with nitrogen can put it further. Its conduction edge passes over up to as many empty levels that are spread over fewer than ten atoms.", "run_times": ["r²SCAN and HSE06 on the channel's crystal in our DFT code (8 atoms): 9 s on 16 vCPUs (AMD EPYC).", "melt, quench and vibrations of the glass with PET-MAD, 6 runs (143 atoms): 1,501 to 4,120 s each on 4 vCPUs (AMD EPYC, Intel Xeon).", "r²SCAN relaxation of the glass in our DFT code, 4 runs (143 atoms): 183 to 341 s each on 16 vCPUs (Intel Xeon).", "levels of the glass in our DFT code, once with HSE06 and twice with dielectric-dependent PBE0, 4 runs (143 atoms): 163 to 369 s each on 16 vCPUs (AMD EPYC, Intel Xeon).", "r²SCAN relaxation of the glass in our DFT code, with no result, 2 runs: 175 to 1,071 s each on 16 vCPUs (AMD EPYC, Intel Xeon).", "melt and quench of the insulator on the channel with PET-MAD, 10 runs (267 atoms): 775 to 1,856 s each on 16 vCPUs (AMD EPYC, Intel Xeon).", "r²SCAN relaxation of the stack in our DFT code, 10 runs (267 atoms): 91 to 273 s each on 16 vCPUs (AMD EPYC, Intel Xeon)."]}